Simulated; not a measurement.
{"formula": "La2MgNi2", "space_group": "P4/mbm", "property": "surface energy and work function", "of": {"face": "(1 0 0)", "terminations": ["Mg, with Ni at 0.91 Å beneath it as cut", "Ni, with La at 0.41 Å beneath it as cut"]}, "method": {"name": "r²SCAN on a slab", "program": "dft", "known_error": "In our r²SCAN tests, work functions were 0.2 eV too low on average and up to 0.7 (37 faces of 16 crystals), and five elements' mean surface energies within 21% of measurement; compounds' are untested."}, "notes": ["The slab has no spin, so any moment that Ni would take up at the face is left out.", "The surface stress is rough: in our test on one face of a metal, it went from 0.8 to 1.9 N/m with the mesh and the thickness.", "The slab's two sides differ, so its energy and stress are their means, and any pair of numbers is in the order of the terminations.", "The slab is bare and stoichiometric. A learned potential (PET-OMat) chose its cut and starting positions, from which r²SCAN relaxed it, with its middle held. A reconstruction may have been missed, and no other thickness was tried."], "caution": "Some of these results are doubtful; see the notes after them.", "values": {"mean_surface_energy_J_per_m2": 0.99, "work_function_eV": [3.26, 2.94], "mean_tensile_surface_stress_averaged_over_directions_N_per_m": 1.1, "outer_atoms_move_out_from_slab_middle_A": [{"Mg": -0.12}, {"Ni": -0.58}]}, "structure": {"cell": {"a": 7.632, "c": 3.89}, "sites": [["La", "4g", 0.1732, 0.6732, 0], ["Mg", "2b", 0, 0, 0.5], ["Ni", "4h", 0.3809, 0.8809, 0.5]], "relaxed_in": "r²SCAN", "starting_structure": "a calculated one from the Materials Project", "slab": {"atoms": 20, "thickness_A": 15.3, "surface_cell": {"a": 3.89, "b": 7.63, "gamma": 90.0}}}, "ground_state": {"method": "r²SCAN", "program": "dft", "energy_above_hull_meV_per_atom": 0, "magnetic_order": "none"}, "notes_on_the_results": {"notes": ["The cut breaks 13.5 La–Mg (3.43 Å), 13.5 La–Ni (2.99 Å), 10.1 La–La (3.74 to 3.99 Å), 6.7 Mg–Ni (3.05 Å) and 3.4 Ni–Ni (2.57 Å) bonds per nm², for the two new faces together.", "Another cut of this face, which the learned potential puts about as low or lower, wasn't calculated to the end or failed a check.", "The remaining notes are on the crystal's structure and ground state.", "Learned potentials relaxed some other structures of this formula and put them higher, and DFT didn't calculate them, so one may still be lower."]}, "run_times": {"this_property": ["The learned potential PET-OMat, first guess at the structure, which DFT may not use (10 atoms): 8 s on 4 vCPUs (Intel Xeon).", "The learned potential PET-OMat, screening and relaxations of candidate slabs, 3 runs (at most 112 atoms): from 54 s (1 face) to 4.0 min (11 faces) on 16 vCPUs, summing to 5.8 min.", "r²SCAN relaxation in a fixed cell, 5 runs (cell with vacuum): from 47 s (20 atoms, 50 k-points, 4 steps) to 2.6 min (40 atoms, 30 k-points, 8 steps) on 16 vCPUs (AMD EPYC), summing to 7.4 min.", "r²SCAN single point, 9 runs: from 21 s (10 atoms, 1,008 k-points) to 84 s (40 atoms, 56 k-points, cell with vacuum) on 16 vCPUs (AMD EPYC), summing to 7.8 min.", "Together these used 5.6 vCPU-hours.", "These runs were for 5 cuts of its faces together."]}}